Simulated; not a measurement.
{"title": "Diffusion of Hf through Ta₂AlC, by Al vacancies", "series": ["Guests in Ta₂AlC, on the Al site", "Hf in conducting carbides, on a metal's site"], "method": "Plane-wave PAW DFT in our DFT code, in a neutral periodic cell of the ideal crystal, of fixed size, at 0 K, with no zero-point energy or spin–orbit coupling. The learned potential PET-OMat-S 1.0 proposed starting structures, and gives none of the values. r²SCAN relaxed them with quicker settings: a 2×2×2 k-mesh, a smearing of 0.2 eV, coarser grids, larger cores for a host's late metals, and plane waves that fade out around 390 eV. r²SCAN's energies are single points at those structures, on a 6×6×5 mesh (interpolated from a coarser one) with that cutoff at 390 eV and a search for lower electronic and magnetic states, and are extrapolated from a smearing of 0.1 eV to none. PBEsol, RPBE and optB86b-vdW gave single points on the coarse mesh, with spin only where r²SCAN has moments and with those structures stretched to each one's own lattice, and take r²SCAN's correction for the mesh. Tantalum has 13 valence electrons.", "search": "The potential found 12 forms and tried 46 paths between them. r²SCAN then made 12 relaxations, screened the saddles that could matter by single points, and made 3 climbing-image elastic bands, from bent starts. No saddle's vibrations were calculated. The search allows one vacancy, within 6.1 Å of the guest, and at most one host atom on a wrong site, so it leaves out clusters of vacancies. This is diffusion through the perfect lattice, while in a real film grain boundaries are often much faster.", "definitions": "The migration barrier is the highest saddle of the lowest path found on which the guest can travel without end, over the defect's lowest form. The pair has to travel as a whole, so the vacancy must also get round the guest, or leave it and come back. A binding energy is positive where the two attract. The activation energies are the highest saddle over the lone guest on its site, with and without the cost of making the vacancy, and hold at low temperature while few guests are paired. But where a vacancy costs less than the binding energy, most guests on these sites are paired in equilibrium, so the one with equilibrium vacancies counts from the pair, and equals the migration barrier. Clusters aren't allowed for. A guest that prefers another sort of site has to pay that difference too. A removed host atom joins its own pure element (body-centred cubic Ta; face-centred cubic Al; diamond), so energies for different sites aren't for one equilibrium. A relaxation volume is by how much the defect would swell the crystal at a fixed shape (which the bulk modulus also assumes), and directions are on the conventional cell's three axes.", "known_errors": "Against measurements, the main method's activation energies with equilibrium vacancies, taken at a pure element's chemical potential or midway between the two and not at these records' narrower limits, were 51% off on average (2.25 eV, and at worst 101% too high, for Mo in MoSi₂) for 10 cases in TiC, ZrC, NbC, NiAl, MoSi₂, TiSi₂, CoSi₂ and TiN, and 9 were too high. That misses our mark for the values. The other functionals erred alike. The cell's size and the search's limits explain a part. The rest, which wasn't tested, is probably that real samples are off stoichiometry, and diffuse by clusters of defects or along boundaries. So diffusion in a real film may be many decades faster. The barrier wasn't checked apart from the other terms. In tests, a final mesh 1.6 times as dense moved 9 barriers by 0.01 eV on average (0.4% of their size, and 0.03 eV at most), and 21 vacancies' formation energies by 0.03 eV on average (1.4% of their size, and 0.13 eV at most). Cells of twice the size moved 14 barriers by 0.09 eV on average (3.0% of their size, and 0.39 eV at most), and 12 vacancies' formation energies by 0.07 eV on average (2.3% of their size, and 0.29 eV at most). VASP in our DFT code's place moved 7 barriers by 0.01 eV on average (0.3% of their size, and 0.02 eV at most), and 4 vacancies' formation energies by 0.01 eV on average (0.3% of their size, and 0.02 eV at most). The search can miss a lower path or form. Of 53 routes that a test searched again, twice as hard and with other potentials, 4 ended with a saddle or a resting form over 0.1 eV lower, and 2 with one that much higher, by up to 23% of the barrier. Binding energies are less sure in proportion. The denser mesh moved 7 of them by 0.03 eV on average (9% of their size, and 0.06 eV at most), and the larger cells moved 10 by 0.04 eV (10%, and 0.14 eV at most).", "doubts": ["Some of these results are doubtful; see the notes after them."], "host": {"name": "Ta₂AlC", "structure": "layered MAX phase", "space_group": "P6_3/mmc (194)", "r²SCAN lattice constants, Å": [3.076, 3.076, 13.93], "r²SCAN bulk modulus, GPa": 205, "supercell": "128 sites, at least 12.3 Å from their images", "formation energy, eV per atom": {"r²SCAN": -0.62, "PBEsol": -0.58, "RPBE": -0.56, "optB86b-vdW": -0.57}}, "values": {"migration barrier, eV": {"r²SCAN": 1.48, "PBEsol": 1.24, "RPBE": 1.27, "optB86b-vdW": 1.29}, "vacancy's formation energy, eV": {"against pure Al": {"r²SCAN": 2.94, "PBEsol": 3.01, "RPBE": 2.71, "optB86b-vdW": 2.92}}, "activation energy with equilibrium vacancies, eV": {"against pure Al": {"r²SCAN": 4.21, "PBEsol": 4.13, "RPBE": 3.83, "optB86b-vdW": 4.04}}, "binding energy of the lowest pair, eV": {"r²SCAN": 0.21, "PBEsol": 0.12, "RPBE": 0.16, "optB86b-vdW": 0.16}, "activation energy at a fixed concentration of vacancies, eV": {"r²SCAN": 1.27, "PBEsol": 1.13, "RPBE": 1.12, "optB86b-vdW": 1.12}, "r²SCAN binding energy of a pair 5.33 Å apart, partly with the quicker settings, eV": -0.05, "the path's highest hop that moves the guest": {"in which": "the guest moves 3.14 Å", "its top over the lowest pair, eV": {"r²SCAN": 1.48, "PBEsol": 1.24, "RPBE": 1.27, "optB86b-vdW": 1.29}}, "directions": "That barrier is for travel within the (0 0 1) plane or any equivalent. No way in all three dimensions was established. A vacancy that goes further than 6.1 Å from the guest wasn't tried, and might open more directions at that barrier.", "agreement": "r²SCAN, PBEsol, RPBE and optB86b-vdW put the migration barrier from 1.24 to 1.48 eV, a spread of 16% of r²SCAN's value."}, "rates": {"about": "Each is log₁₀ of a rate in s⁻¹, as ν exp(−E/kT) with that functional's energy. ν is 1.8 THz, the frequency in a sine-shaped well of the limiting hop's r²SCAN height, length and mass. That leaves out the entropy and the number of equivalent hops, which can add two or more decades, and an error of 0.1 eV is 0.75 decades at 400 °C.", "one pair's passages over the highest saddle": {"100 °C": {"r²SCAN": -7.7, "PBEsol": -4.5, "RPBE": -4.9, "optB86b-vdW": -5.1}, "400 °C": {"r²SCAN": 1.2, "PBEsol": 3.0, "RPBE": 2.7, "optB86b-vdW": 2.6}, "800 °C": {"r²SCAN": 5.3, "PBEsol": 6.4, "RPBE": 6.3, "optB86b-vdW": 6.2}}}, "the lowest form, in r²SCAN": {"form": "The guest is on a site of Ta, 0.1 Å from its centre. Empty or shared site: Al (2.8 Å from the guest). An atom of Ta (3.0 Å from the guest) stands on a site of Al.", "guest's nearest atoms' distances, Å": {"C": [2.23, 2.24, 2.26], "Al": [2.81]}, "guest's moment, μB": 0.0, "relaxation volume, Å³": 6.2, "atoms around the guest (x y z from it, Å)": "C 0.04 -1.78 1.35; C -1.53 0.91 1.37; C 1.58 0.90 1.34; Al 1.57 -0.83 -2.18; Ta 0.10 2.00 -2.18; Ta -3.05 0.02 0.11; Ta -1.51 -2.67 0.11; Ta -1.51 2.68 0.12; Ta 1.58 -2.66 0.08; Ta 1.59 2.68 0.12; Ta 3.12 0.02 0.09; Ta -1.50 -0.87 2.60; Ta 0.04 1.79 2.60; Ta 1.57 -0.87 2.59"}, "the highest saddle, in r²SCAN": {"on a hop in which": "the guest moves 3.14 Å", "guest's nearest atoms' distances, Å": {"Al": [2.67, 2.86], "Ta": [2.69, 2.69, 3.08, 3.08, 3.09, 3.09]}, "guest's moment, μB": 0.0, "relaxation volume, Å³": 7.0, "atoms around the guest (x y z from it, Å)": "Al -2.32 1.32 0.00; Ta 1.08 -0.64 -2.38; Ta 1.08 -0.64 2.38; Al 2.48 -1.43 0.00; Ta -0.56 2.03 -2.24; Ta -0.56 2.03 2.24; Ta -2.05 -0.56 -2.24; Ta -2.05 -0.56 2.25"}, "path": {"about": "Energies here are r²SCAN's with the quicker settings, over form A, which is the lowest with the final ones. These hops can be repeated without end, and each round advances the guest by 2.66 Å along [1 2 0] on average.", "forms": {"A": {"energy, eV": 0.0, "form": "The guest is on a site of Ta, 0.1 Å from its centre. Empty or shared site: Al (2.8 Å from the guest). An atom of Ta (3.0 Å from the guest) stands on a site of Al."}, "B": {"energy, eV": 0.26, "form": "The guest is on a site of Al, 0.02 Å from its centre. Empty site: Al (5.3 Å from the guest)."}, "C": {"energy, eV": 0.31, "form": "The guest is on a site of Al, 0.05 Å from its centre. Empty site: Al (3.1 Å from the guest)."}, "D": {"energy, eV": 0.3, "form": "The guest is on a site of Al, 0.01 Å from its centre. Empty site: Al (5.3 Å from the guest)."}}, "hops": [{"from": "B", "to": "C", "in which": "an atom of Al moves 2.9 Å", "top, eV": 1.04}, {"from": "C", "to": "D", "in which": "an atom of Al moves 2.97 Å", "top, eV": 1.05}, {"from": "D", "to": "C", "in which": "an atom of Al moves 2.97 Å", "top, eV": 1.05}, {"from": "C", "to": "C", "in which": "the guest moves 3.14 Å", "top, eV": 1.5}, {"from": "C", "to": "B", "in which": "an atom of Al moves 2.9 Å", "top, eV": 1.04}]}, "notes_on_the_results": {"doubts": ["The host's atoms are arranged otherwise in the lowest pair than round the lone vacancy. The other methods take r²SCAN's choice for each, which may itself make their binding energies differ."]}, "run_times": ["r²SCAN relaxation of the perfect supercell, in our DFT code (128 atoms): 80 s on 16 vCPUs (AMD EPYC).", "r²SCAN single points at the full cutoff, on the fine mesh with a search for lower electronic states, and on the coarse mesh, in our DFT code, 2 runs (127 to 128 atoms): 468 to 488 s each on 32 vCPUs (AMD EPYC).", "single points in PBEsol, RPBE, optB86b-vdW, in our DFT code, 2 runs (127 to 128 atoms): 179 to 204 s each on 8 vCPUs (AMD EPYC, Intel Xeon).", "relaxations of a reference crystal or molecule in each functional, in our DFT code, 10 runs (1 to 8 atoms): 4 to 43 s each on 8 vCPUs (AMD EPYC, Intel Xeon).", "a search for forms and paths with the learned potential PET-OMat-S 1.0, which only proposes structures (127 atoms): 1,115 s on 8 vCPUs (AMD EPYC).", "a stretch of the search for the lowest path, which is many r²SCAN relaxations and elastic bands, in our DFT code (127 atoms): 128 s on one H100.", "r²SCAN single points at the full cutoff, on the fine mesh with a search for lower electronic states, and on the coarse mesh, in our DFT code, 3 runs (127 to 128 atoms): 33 to 36 s each on one H100.", "single points in PBEsol, RPBE, optB86b-vdW, in our DFT code, 2 runs (127 to 128 atoms): 11 to 17 s each on one H100.", "a search for single sites' forms with the learned potential PET-OMat-S 1.0, which only proposes structures, 2 runs (127 to 128 atoms): 95 to 206 s each on 4 vCPUs (AMD EPYC).", "r²SCAN relaxations of one site, in our DFT code, 2 runs (127 to 128 atoms): 105 to 257 s each on 8 vCPUs (AMD EPYC, AMD EPYC 9755)."]}